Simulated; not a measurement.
{"formula": "RbHg2BSe4", "space_group": "I222", "property": "relaxed structure and formation energy", "method": {"name": "r²SCAN+rVV10", "program": "dft"}, "notes": ["A learned potential took the relaxation's first steps, and DFT finished it. No distortion of lower symmetry was looked for, except any that an order of spins or orbitals brings, so the crystal may be unstable against one.", "The values with spin–orbit coupling rest on a further run, with no atom moved. All the others leave it out.", "The hull is built from a list of measured and predicted phases of these elements, in the same method. Most of those were relaxed by a learned potential and then loosely by DFT, which in a few left the potential's cell as it was.", "Our list of phases has no other structure of this formula, so none was compared.", "Without spin–orbit coupling, a narrow gap in r²SCAN+rVV10 of a compound of Sb, Te, Hg or Tl can be too wide as well as too narrow."], "values": {"formation_energy_eV_per_atom": -0.495, "energy_above_hull_meV_per_atom": 26, "cohesive_energy_eV_per_atom": 2.92, "band_gap_eV": 0.83, "gap_is_direct": false, "least_direct_gap_eV": 0.98, "density_g_per_cm3": 6.36, "volume_Å3_per_atom": 26.55, "magnetic_order": "none", "formation_energy_with_spin_orbit_eV_per_atom": -0.498, "band_gap_with_spin_orbit_eV": 0.82, "least_direct_gap_with_spin_orbit_eV": 0.95, "dimensions_of_bonding": 3, "is_polar": false, "nearest_neighbours_Å": {"B–Se": 2.08, "Hg–Se": 2.51, "Rb–Se": 3.48}, "neighbours": {"Rb": "8 Se (4 at 3.48 and 4 at 3.58 Å)", "Hg": "4 Se (2 at 2.51 and 2 at 3.18 Å, the nearest two 161° apart) and 1 Hg at 3.12 Å [HgSe₄, with angles of 88, 101, 121 and 161°; 2 more Se at 3.67 Å]", "B": "4 Se at 2.08 Å", "Se": "1 B at 2.08 Å, 2 Hg at 2.51 and 3.18 Å and 2 Rb at 3.48 and 3.58 Å"}, "lowest_mixture_of_other_formulas": [{"formula": "HgSe", "space_group": "P3_221", "share_of_atoms": 0.379, "formation_energy_eV_per_atom": -0.254, "structure_is_from": "the Materials Project"}, {"formula": "RbBSe3", "space_group": "P2_1/c", "share_of_atoms": 0.262, "formation_energy_eV_per_atom": -0.666, "structure_is_from": "the Materials Project"}, {"formula": "Rb2Hg3Se4", "space_group": "Ibam", "share_of_atoms": 0.181, "formation_energy_eV_per_atom": -0.714, "structure_is_from": "the Materials Project"}, {"formula": "Rb4B9Se9", "space_group": "P-1", "share_of_atoms": 0.177, "formation_energy_eV_per_atom": -0.679, "structure_is_from": "the Materials Project"}], "energy_above_that_mixture_meV_per_atom": 26}, "structure": {"cell": {"a": 6.485, "b": 7.658, "c": 8.555}, "sites": [["Rb", "2a", 0, 0, 0], ["Hg", "4j", 0, 0.5, 0.1825], ["B", "2c", 0, 0, 0.5], ["Se", "8k", 0.1753, 0.1707, 0.3664]], "relaxed_in": "r²SCAN+rVV10", "before_relaxation": {"source": "a calculated one from the Alexandria database", "space_group": "I222", "cell": {"a": 6.526, "b": 7.91, "c": 8.973}, "sites": [["Rb", "2a", 0, 0, 0], ["Hg", "4j", 0, 0.5, 0.1777], ["B", "2c", 0, 0, 0.5], ["Se", "8k", 0.1726, 0.1669, 0.37]]}}, "notes_on_the_results": {"notes": ["Through its 4 Se, Hg shares corners with 4 Hg (Hg–Se–Hg 129°) and 4 B. Through its 4 Se, B shares corners with 8 Hg. That count leaves out Rb.", "The formation energy is relative to bcc Rb, solid Hg, α-rhombohedral B and trigonal Se.", "The HgSe in the mixture lies 24 meV per atom below its usual form, which is in space group F-43m (COD 9000047).", "No moments survive from a start with parallel spins.", "The band gap is indirect, from the zone-boundary point k = (0, 0, 1) to Γ. The least direct gap lies at Γ. Here k is in the reciprocal axes of the conventional cell."], "on_the_method": {"known_error": "On compounds with a large volume per atom in our tests, it missed measured formation enthalpies by 0.06 eV per atom and volumes by 1.7% on average. Its competing phases and elements may have used any of our builds. Put on one zero, their energies agreed within 0.13 meV per atom in nine of ten, but about one magnetic run in fifty ended in another state."}}, "run_times": {"relaxation_and_ground_state": ["The learned potential PET-MAD, first guess at the structure, which DFT may not use (8 atoms): 8 s on 4 vCPUs (AMD EPYC).", "r²SCAN+rVV10 single point, 4 runs (8 atoms): from 14 s (72 k-points) to 28 s (6×6×6 k-mesh) on 4 vCPUs (Intel Xeon), summing to 87 s.", "r²SCAN+rVV10 relaxation (8 atoms, 45 k-points, 6 steps): 24 s on 4 vCPUs (Intel Xeon).", "r²SCAN+rVV10 relaxation (8 atoms, 96 k-points, 3 steps): 8 s on 16 vCPUs (Intel Xeon).", "r²SCAN+rVV10 single point with band energies (8 atoms, 96 k-points, bands at 131 k-points): 25 s on 16 vCPUs (Intel Xeon).", "r²SCAN+rVV10 single point with band energies (8 atoms, 96 k-points, bands at 8 k-points): 17 s on 4 vCPUs (Intel Xeon).", "r²SCAN+rVV10+SOC single point with band energies (8 atoms, 72 k-points, bands at 9 k-points): 28 s on 16 vCPUs (Intel Xeon).", "Together these used 25 vCPU-minutes."]}}